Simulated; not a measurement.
{"film": "amorphous In–Ga–Zn oxide (In:Ga:Zn = 10:1:1)", "defect": "one added H", "method": "Plane-wave PAW DFT in VASP 6.6.1, with the potentials In_d, Ga_d_GW, Zn, O and H, at 450 eV, in a periodic amorphous cell of about 72 metal atoms, made self-consistent at the one k-point (¼, ¼, ¼). Each run begins with a rough one in PBEsol, which in a charged cell gives a BRMIX warning, as it starts from neutral atoms. Every run is a single point at a structure that r²SCAN relaxed in our DFT code, in a cell that a learned potential had quenched. A defect's structure is a minimum from a search about one site. It needn't be the lowest there, nor its charge the stable one. The cell has one defect for about 100 O, and a uniform background cancels any charge. Its O are matched to the perfect film's by the least movement, which also names any vacant site, and a distance from the defect is from the nearest of that site and its H. r²SCAN and LAK are meta-GGAs, and HSE06 is a screened hybrid. A quadrupole coupling, as NMR sees it, is C_Q = eQV_zz/h, where V_zz is the largest principal value in size of the electric field gradient at the nucleus, with the atoms at rest and no spin. η is that tensor's asymmetry, from 0 to 1, and near 1 the sign of C_Q means little. Q is 2.85783 for ²H, −25.58 for ¹⁷O, 772 for ¹¹⁵In, 107 for ⁷¹Ga and 122 for ⁶⁷Zn, in mb (Pyykkö, Mol. Phys. 116, 1328, 2018), the last good to 8%. The cores are frozen, so their polarisation is left out. The atoms described are any H, any hydroxyl's O, the nearest metal to any H on metal and, where electrons are trapped, the nearby metal or pair of metals whose spheres gain most s electrons in r²SCAN. Beside an H, those must also match the metals that hold the electrons in our DFT code. If that leaves no O or no metal, the most changed one is added, which is that within 4 Å whose 1s level the defect moves most, up or down. In, Ga and Zn count as bonded to O within 2.65, 2.35 and 2.5 Å, and to H within 2.45, 2.2 and 2.25, and H to O within 1.3.", "film's_making": "The film is modelled by 7 cubic, periodic and stoichiometric cells of 177 atoms, with no surface and no hydrogen of their own. A learned potential cooled each from a melt, at 30 K/ps from 1,900 to 700 K, at no pressure. Most compositions were cooled more slowly, but those like this one then tend to crystallise. 1 more of this film's cells was dropped for beginning to crystallise. r²SCAN relaxed the cells to zero pressure, though a cube keeps a shear stress of about 1 GPa, and aged them: it put a vacancy (neutral, and +2) or a proton at each O, or a hydride beside each metal atom, relaxed, undid that and relaxed again, and kept any form that was over 0.04 eV lower with no O–O or metal–metal bond. A wider search can still find lower ones. A sputtered or ALD film isn't made so, and its structure may differ.", "known_errors": "Against PySCF's r²SCAN with all electrons in 11 small molecules, the gradients at In, Ga and Zn were on average 10 to 12% too small with the usual potentials, and 2 to 4% with semicore ones, which free the next s and p shells. With either they were about 4% too small at O, and 3% too large at H. In four cells of amorphous InGaZnO₄, semicore potentials raised In's by 10%, Ga's by 9% and Zn's by 4%. No value here is corrected for that. In five defects' cells with the usual potentials, a cutoff of 600 eV or four k-points moved an element's in r²SCAN by under 1% on average. No larger cell was tried, and no second code has repeated a film.", "lab_check": "Against seven measured couplings of Zn, Ga and O in crystalline oxides and hydroxides, r²SCAN's median miss was 20%, which misses our bar of 15%, LAK's 20% and HSE06's 18%. r²SCAN's were 20 to 26% too small at three Ga, 43% at the one Zn, and up to 17% too large at three O. With semicore potentials, which we tried afterwards, its median miss was 18%. We found none at In or H, or in a film.", "series": "Quadrupole couplings: added H atoms in amorphous In–Ga–Zn oxide (In:Ga:Zn = 10:1:1)", "cell": {"name": "cell 4, site 123", "atoms_with_no_defect": "In60 Ga6 Zn6 O105", "side_Å": 13.36, "film's_density_g/cm³": 6.57}, "charge": "−1", "hydrogen_is": "H on metal", "atoms_within_4_Å_of_the_defect_or_described_below,_by_their_numbers_in_this_cell,_xyz_in_Å": "H 177: 0.00 0.00 0.00; In 18: -0.91 -1.46 0.17; In 2: -0.56 1.71 -1.27; O 108: 1.27 1.86 -0.10; Zn 69: 2.09 0.24 -0.97; O 95: 0.72 0.58 -2.43; O 123: -1.79 -0.43 2.13; O 75: -2.29 2.00 -0.07; O 109: 2.58 -1.56 -0.42; O 144: -1.22 -2.04 -1.92; O 125: -3.02 -1.24 -0.05; O 92: -0.32 1.72 2.82; O 173: -0.16 -3.27 0.70; Zn 71: -3.18 0.42 -1.08; In 56: 1.62 2.26 2.06; In 30: -2.38 1.60 2.01; O 135: -2.13 0.76 -2.68; In 39: -0.25 -1.02 -3.47; In 29: 1.89 -3.38 0.18; O 121: 0.40 -2.00 3.35; O 137: 2.51 0.19 3.04; In 3: -0.54 -0.26 3.93", "about_this_form": ["This form came from a search for H on metal, which usually isn't the lowest at this charge: in r²SCAN a hydroxyl beside a metal–metal bond is often lower.", "The film doesn't go back once this defect is undone, so its changes include a lasting rearrangement."], "nuclei": [{"nucleus": "²H of atom 177", "is": "an H on metal", "neighbours_(and_how_many_O_each_metal_has)": "In at 1.73 Å (4 O), In at 2.20 Å (5 O); nearest O at 2.26 and 2.60 Å", "C_Q_MHz": {"r²SCAN": 0.063, "LAK": 0.066, "HSE06": 0.063}, "η": {"r²SCAN": 0.17, "LAK": 0.17, "HSE06": 0.19}}, {"nucleus": "¹⁷O of atom 108", "is": "the most changed O within 4 Å", "neighbours_(and_how_many_O_each_metal_has)": "Zn at 2.02 Å (4 O), In at 2.15 Å (5 O), In at 2.17 Å (5 O), In at 2.22 Å (6 O); H at 2.26 Å", "from_the_defect_Å": 2.26, "in_the_perfect_film": "Zn at 1.99 Å (4 O), In at 2.13 Å (6 O), In at 2.23 Å (5 O), In at 2.23 Å (6 O)", "moved_from_there_Å": 0.25, "in_the_perfect_film_in_r²SCAN": {"C_Q_MHz": -2.81, "η": 0.74}, "C_Q_MHz": {"r²SCAN": -2.57, "LAK": -2.58, "HSE06": -2.66}, "η": {"r²SCAN": 0.14, "LAK": 0.22, "HSE06": 0.09}}, {"nucleus": "¹¹⁵In of atom 18", "is": "the nearest metal to an H on metal", "neighbours": "O at 2.04, 2.13, 2.19 and 2.38 Å; H at 1.73 Å; nearest metal Zn at 3.15 Å", "from_the_defect_Å": 1.73, "in_the_perfect_film": "O at 2.04, 2.10, 2.13, 2.21 and 2.33 Å; nearest metal Zn at 3.09 Å", "moved_from_there_Å": 0.18, "in_the_perfect_film_in_r²SCAN": {"C_Q_MHz": 174, "η": 0.62}, "C_Q_MHz": {"r²SCAN": -292, "LAK": -290, "HSE06": -304}, "η": {"r²SCAN": 0.74, "LAK": 0.74, "HSE06": 0.76}}], "other_atoms_within_4_Å": {"columns": "the atom (and its neighbours), its distance from the defect in Å, C_Q in MHz in the perfect film in r²SCAN, the same here in r²SCAN, LAK and HSE06, and η here in r²SCAN", "rows": ["In 2 (5 O and 1 H, was 6 O) 2.20 164 -266 -263 -280 0.57", "Zn 69 (4 O) 2.31 25.8 17.2 17.6 18.1 0.79", "O 95 (In3Zn) 2.61 -2.71 -1.45 -1.37 -1.53 0.41", "O 123 (In4) 2.81 -2.19 2.26 2.14 2.37 0.83", "O 75 (In3Zn) 3.04 1.68 1.94 1.78 2.16 0.69", "O 109 (In2Zn) 3.04 4.07 4.77 4.24 5.10 0.58", "O 144 (In3Zn) 3.06 2.75 3.84 3.59 4.04 0.42", "O 125 (In2Zn2) 3.27 -1.79 -1.55 -1.50 -1.57 0.19", "O 92 (In4) 3.32 1.35 -1.59 -1.44 -1.69 0.75", "O 173 (In3) 3.35 6.56 6.11 5.68 6.43 0.30", "Zn 71 (4 O) 3.38 -18.8 20.7 21.2 21.3 0.91", "In 56 (6 O) 3.46 202 185 185 193 0.68", "In 30 (5 O) 3.50 -152 -153 -151 -161 0.83", "O 135 (In3Zn) 3.51 -1.35 2.79 2.68 2.91 0.53", "In 39 (5 O, was 6 O) 3.63 -237 227 225 239 0.77", "In 29 (5 O) 3.88 82 -77 -76 -84 0.90", "O 121 (In3) 3.92 5.01 4.63 4.40 4.78 0.31", "O 137 (In2Ga) 3.95 3.64 3.58 3.25 3.83 0.63", "In 3 (6 O, was 5 O) 3.98 -340 -311 -309 -330 0.85"]}, "run_times": ["r²SCAN ground state, with core levels and field gradients, in VASP, 2 runs (177 to 178 atoms): 661 to 857 s each on 16 vCPUs (AMD EPYC, Intel Xeon).", "LAK ground state, with core levels and field gradients, in VASP (178 atoms): 751 s on 16 vCPUs (Intel Xeon).", "HSE06 ground state, with core levels and field gradients, in VASP (178 atoms): 3,947 s on 16 vCPUs (AMD EPYC)."]}